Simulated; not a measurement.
{"formula": "MoNiAu2", "space_group": "P4mm", "property": "electric field gradients and quadrupole couplings", "method": {"name": "r²SCAN", "program": "our DFT code", "known_error": "These runs use's own PAW data, which differ from the ground state's."}, "notes": ["The gradients are for atoms at rest. Vzz is the tensor's principal value of largest size. A coupling is the size of eQVzz/h, for the isotope's tabulated quadrupole moment Q (Stone, IAEA, INDC(NDS)-0833, 2021). A site's number counts its element's sites in the structure's order.", "Spin–orbit coupling is left out, which can move the gradients at and beside Au. In our tests it moved some heavy elements' by next to nothing, and Bi's in Bi₂Se₃ by over half."], "caution": "Some of these results are doubtful; see the notes after them.", "values": {"sites": {"Mo": {"Vzz_1e21_V_per_m2": 2.2, "asymmetry": 0.0, "isotope": "95Mo", "quadrupole_coupling_size_MHz": 1.17, "highest_NQR_line_MHz": 0.351}, "Ni": {"Vzz_1e21_V_per_m2": -1.37, "asymmetry": 0.0, "isotope": "61Ni", "quadrupole_coupling_size_MHz": 5.35, "highest_NQR_line_MHz": 2.68}, "Au1": {"Vzz_1e21_V_per_m2": 9.22, "asymmetry": 0.0, "Vzz_axis": "along c", "isotope": "197Au", "quadrupole_coupling_size_MHz": 122, "highest_NQR_line_MHz": 61.0}, "Au2": {"Vzz_1e21_V_per_m2": -0.17, "asymmetry": 0.0, "Vzz_axis": "along c", "isotope": "197Au", "quadrupole_coupling_size_MHz": 2.27, "highest_NQR_line_MHz": 1.13}}}, "structure": {"cell": {"a": 2.766, "c": 7.92}, "sites": [["Mo", "1a", 0, 0, 0], ["Ni", "1b", 0.5, 0.5, 0.2079], ["Au", "1a", 0, 0, 0.4445], ["Au", "1b", 0.5, 0.5, 0.7324]], "relaxed_in": "r²SCAN", "starting_structure": "a calculated one from the Alexandria database"}, "ground_state": {"method": "r²SCAN", "program": "our DFT code", "energy_above_hull_meV_per_atom": 111, "magnetic_order": "none"}, "notes_on_the_results": {"notes": ["By Löwdin's projections in our DFT code, Au1's d orbitals hold 9.74 electrons, and dxy + dx²−y² − (dxz + dyz)/2 − dz² is 0.00, with z along the axis of Vzz; Au2's d orbitals hold 9.65 electrons, and dxy + dx²−y² − (dxz + dyz)/2 − dz² is +0.01, with z along the axis of Vzz. These counts move charge from anions to cations, so they compare only between sites with like neighbours, and to about 0.03 electron. A positive imbalance makes Vzz more positive, but uneven p orbitals, which aren't counted, often outweigh it.", "The gradient at Au1 and Au2 is less sure than the known error says. Those of linear gold(I) were 11 to 38% too small, and those of square-planar gold(III) up to 1.9 mm/s off, most of all where the measured one is near zero.", "The gradient at Ni is less sure than the known error says. In our repeats of gradients over 0.3 × 10²¹ V/m² that passed our other checks, our DFT code's and VASP's sizes differed by over a quarter at 17 of 48 sites of Ni, against 4% of the sites of most other elements.", "At Mo and Ni, a coarser mesh of k-points may change the gradient by up to a quarter, or by 0.04 × 10²¹ V/m² where it is small."]}, "run_times": {"this_property": ["Our DFT code, r²SCAN single point with electric field gradients (4 atoms, 16,000 k-points): 2.5 min on 4 vCPUs (Intel Xeon).", "Our DFT code, r²SCAN single point with electric field gradients on a coarser k-mesh as a check (4 atoms, 6,174 k-points): 80 s on 4 vCPUs (Intel Xeon).", "Our DFT code, r²SCAN single point (4 atoms, 3,468 k-points): 25 s on 4 vCPUs (AMD EPYC).", "Together these used 17 vCPU-minutes."]}}